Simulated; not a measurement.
{"formula": "Ag3SbSe4", "space_group": "Pmn2_1", "property": "electric field gradients and quadrupole couplings", "method": {"name": "r²SCAN+rVV10", "program": "dft", "known_error": "In our tests on 74 crystals, 83 quadrupole couplings of various elements lay typically 10% from the measured ones, and within 25% four times in five, though small ones can be far off."}, "notes": ["The gradients are for atoms at rest. Vzz is the tensor's principal value of largest size. A coupling is the size of eQVzz/h, for the isotope's tabulated quadrupole moment Q (Stone, IAEA, INDC(NDS)-0833, 2021). A site's number counts its element's sites in the structure's order.", "Spin–orbit coupling is left out, which can move the gradients at and beside Sb. In our tests it moved some heavy elements' by next to nothing, and Bi's in Bi₂Se₃ by over half.", "The remaining notes are on the crystal's structure and ground state.", "r²SCAN+rVV10 puts Cu's and Ag's filled d levels too high, so such a compound's gap is typically 0.6 to 1.1 eV too narrow, and can close."], "caution": "The crystal's structure or ground state is in some doubt; see the notes after the results.", "values": {"sites": {"Ag1": {"Vzz_1e21_V_per_m2": 10.0, "asymmetry": 0.31}, "Ag2": {"Vzz_1e21_V_per_m2": -8.09, "asymmetry": 0.76}, "Sb": {"Vzz_1e21_V_per_m2": -0.86, "asymmetry": 0.74, "Vzz_axis": "along a", "isotope": "121Sb", "quadrupole_coupling_size_MHz": 11.3, "highest_NQR_line_MHz": 3.13}, "Se1": {"Vzz_1e21_V_per_m2": 39.8, "asymmetry": 0.41}, "Se2": {"Vzz_1e21_V_per_m2": 40.4, "asymmetry": 0.21}, "Se3": {"Vzz_1e21_V_per_m2": 36.3, "asymmetry": 0.56}}}, "structure": {"cell": {"a": 8.137, "b": 7.531, "c": 6.805}, "sites": [["Ag", "2a", 0, 0.1641, 0], ["Ag", "4b", 0.203, 0.2804, 0.3669], ["Sb", "2a", 0, 0.8039, 0.3981], ["Se", "2a", 0, 0.0964, 0.5783], ["Se", "2a", 0, 0.8192, 0.0285], ["Se", "4b", 0.2454, 0.6238, 0.5025]], "relaxed_in": "r²SCAN+rVV10", "starting_structure": "a guess, made by putting other elements into another crystal's structure, and relaxing or resizing it with learned potentials"}, "ground_state": {"method": "r²SCAN+rVV10", "program": "dft", "energy_above_hull_meV_per_atom": 46, "magnetic_order": "none"}, "notes_on_the_results": {"notes": ["By Löwdin's projections, Sb's p orbital along the axis of Vzz holds 0.87 electrons, and the two across it 0.87 each on average. These counts move charge from anions to cations, so they compare only between sites with like neighbours, and to about 0.03 electron. In our tests an imbalance of under 0.2 electron followed the gradient poorly.", "The remaining notes are on the crystal's structure and ground state.", "The crystal's relaxation moved far from the starting structure.", "The ground state's band edges weren't searched for again with spin–orbit coupling, so its gap with that may be too wide."]}, "run_times": {"this_property": ["r²SCAN+rVV10 single point with electric field gradients (16 atoms, 96 k-points): 22 s on 16 vCPUs (AMD EPYC).", "r²SCAN+rVV10 single point (16 atoms, 96 k-points): 30 s on 16 vCPUs (AMD EPYC).", "Together these used 14 vCPU-minutes."]}}